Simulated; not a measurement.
{"formula": "Y4Bi2TeSe", "space_group": "P2/m", "property": "plasma frequency and Fermi velocity", "method": {"name": "r²SCAN+rVV10", "program": "The DFT code and BoltzTraP2 26.3.1", "known_error": "In our tests on 28 metals, its plasma frequencies missed the measured ones by 13% in the median and were mostly too high, most of all in the magnets Fe and FeSn, at 1.7 and 2.6 times the measured."}, "notes": ["BoltzTraP2 interpolated the bands from 660 irreducible k-points. The sums over the Fermi surface are at 300 K, without spin–orbit coupling. The plasma frequency is Drude's, unscreened. All electrons are taken to have one mean free path λ, which isn't calculated. Correlations that make electrons heavier are left out."], "values": {"plasma_frequency_eV": 3.76, "rms_fermi_velocity_1e5_m_per_s": 6.22, "resistivity_times_mean_free_path_1e-16_ohm_m2": 22.8, "lowest_plasma_frequency_eV": 3.69, "highest_plasma_frequency_eV": 3.85, "resistivity_times_mean_free_path_along_best_axis_1e-16_ohm_m2": 21.8, "resistivity_times_mean_free_path_along_worst_axis_1e-16_ohm_m2": 23.8}, "structure": {"cell": {"a": 7.47, "b": 4.333, "c": 7.519, "beta": 109.47}, "sites": [["Y", "2m", 0.2549, 0, 0.7429], ["Y", "2n", 0.2613, 0.5, 0.2628], ["Bi", "1a", 0, 0, 0], ["Bi", "1f", 0, 0.5, 0.5], ["Te", "1e", 0.5, 0.5, 0], ["Se", "1g", 0.5, 0, 0.5]], "relaxed_in": "r²SCAN+rVV10", "starting_structure": "a calculated one from the Alexandria database"}, "ground_state": {"method": "r²SCAN+rVV10", "program": "dft", "energy_above_hull_meV_per_atom": 46, "magnetic_order": "none"}, "notes_on_the_results": {"notes": ["The plasma frequency is 3.85 eV along [10−1], 3.74 along [101] and 3.69 along b, with a root mean square of 3.76. On their own k-mesh, these sums have 0.40 states per eV and atom at the Fermi level.", "The resistivity times λ is 21.8 × 10⁻¹⁶ Ω m² at 2° from a, 22.7 at 2° from the normal to the ab plane and 23.8 along b, with a harmonic mean of 22.8."]}, "run_times": {"this_property": ["r²SCAN+rVV10 single point with band energies, 5 runs (8 atoms, 224 k-points): from 9 s (bands at 100 k-points) to 23 s (bands at 660 k-points) on 16 vCPUs, summing to 88 s.", "BoltzTraP2, band interpolation and Boltzmann transport, 3 runs (8 atoms, 4 bands): from 4 s (100 irreducible k-points) to 6 s (660 irreducible k-points) on 4 vCPUs (AMD EPYC), summing to 15 s.", "Together these used 24 vCPU-minutes."]}}